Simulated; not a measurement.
{"formula": "Y4CoAt5", "space_group": "C2/m", "property": "relaxed structure and formation energy", "method": {"name": "r²SCAN+rVV10", "program": "our DFT code", "known_error": "On compounds with a large volume per atom in our tests, it missed measured formation enthalpies by 0.06 eV per atom and volumes by 1.7% on average."}, "notes": ["DFT took every step of the relaxation. No distortion of lower symmetry was looked for, except any that an order of spins or orbitals brings, so the crystal may be unstable against one.", "The values with spin–orbit coupling rest on a further run, with no atom moved and the spins started along c. All the others leave it out. In our tests on six compounds, our DFT code and VASP differed by 0.01 eV per atom on average in the coupling's effect on the formation energy.", "The hull is built from a list of measured and predicted phases of these elements, in the same method. Most of those were relaxed by a learned potential and then loosely by DFT, which in a few left the potential's cell as it was.", "A label such as Y1 counts that element's sites, in the structure's order.", "Our list of phases has no other structure of this formula, so none was compared.", "Nearly all the compounds of At from which the hull is built are copies of like elements' compounds, so a missing competing phase is likelier than usual.", "Astatine has no stable isotope, so this crystal is radioactive."], "caution": "Some of these results are doubtful; see the notes after them.", "structure": {"cell": {"a": 19.521, "b": 4.112, "c": 8.895, "beta": 103.06}, "sites": [["Y", "4i", 0.1384, 0, 0.0695], ["Y", "4i", 0.5, 0, 0.1951], ["Co", "2a", 0, 0, 0], ["At", "2c", 0, 0, 0.5], ["At", "4i", 0.3246, 0, 0.1804], ["At", "4i", 0.3306, 0, 0.6487]], "relaxed_in": "r²SCAN+rVV10", "before_relaxation": {"source": "a guess, made by putting other elements into another crystal's structure, with its cell estimated from like compounds, by learned potentials and a fit to DFT's volumes", "space_group": "C2/m", "cell": {"a": 19.789, "b": 4.188, "c": 9.072, "beta": 103.03}, "sites": [["Y", "4i", 0.1348, 0, 0.069], ["Y", "4i", 0.4997, 0, 0.2017], ["Co", "2a", 0, 0, 0], ["At", "2c", 0, 0, 0.5], ["At", "4i", 0.3269, 0, 0.1713], ["At", "4i", 0.3338, 0, 0.6591]]}}, "values": {"formation_energy_eV_per_atom": -0.987, "energy_above_hull_meV_per_atom": 2, "band_gap_eV": 0.0, "states_at_fermi_level_per_eV_per_atom": 0.23, "unenhanced_sommerfeld_coefficient_mJ_per_K2_per_mol_of_atoms": 0.55, "density_g_per_cm3": 6.99, "volume_Å3_per_atom": 34.78, "magnetic_order": "antiferromagnetic", "kind_of_order_is_decided_in_this_method": true, "net_moment_μB_per_formula_unit": 0.0, "formation_energy_with_spin_orbit_eV_per_atom": -0.88, "band_gap_with_spin_orbit_eV": 0.0, "states_at_fermi_level_with_spin_orbit_per_eV_per_atom": 0.24, "dimensions_of_bonding": 3, "is_polar": false, "nearest_neighbours_Å": {"Y–Co": 2.63, "Y–At": 3.19}, "neighbours": {"Y1": "1 Co at 2.63 Å and 5 At (2 at 3.19, 2 at 3.23 and 1 at 3.54 Å)", "Y2": "2 Co at 2.69 Å (100° apart), 4 At (1 at 3.28 and 3 at 3.40 Å) and 1 Y at 3.47 Å", "Co": "6 Y (2 at 2.63 and 4 at 2.69 Å) [octahedron, angles 80 to 100°]", "At1": "4 Y at 3.40 Å", "At2": "4 Y (2 at 3.23, 1 at 3.40 and 1 at 3.54 Å)", "At3": "3 Y (2 at 3.19 and 1 at 3.28 Å)"}, "lowest_mixture_of_other_formulas": [{"formula": "Y7CoAt12", "space_group": "R-3", "share_of_atoms": 0.783, "formation_energy_eV_per_atom": -1.167, "structure_is_by_analogy": true}, {"formula": "Y2Co2At", "space_group": "P6_3/mmc", "share_of_atoms": 0.152, "formation_energy_eV_per_atom": -0.496, "structure_is_by_analogy": true}, {"formula": "Y", "share_of_atoms": 0.065}], "energy_above_that_mixture_meV_per_atom": 2}, "notes_on_the_results": {"notes": ["The states at the Fermi level are averaged over about 0.1 eV. Its bands overlap so little that this average may be what gives it most of them, so they and the Sommerfeld coefficient are only rough.", "The formation energy is relative to hcp Y (ferromagnetic in r²SCAN+rVV10, unlike the real metal; the moments lower that metal by about 40 meV per Y atom), ferromagnetic fcc Co (lower in r²SCAN+rVV10 than its usual form) and solid At₂ (a calculated form, as the solid has never been made).", "The relaxed crystal is itself among the listed phases, one built by analogy with a form of Pr₄CoI₅.", "r²SCAN puts the magnetic metals Cr, Fe and Co too low in energy beside many of their compounds, so one that has been made can seem unstable, most of all where that element is among its competing phases. In our tests, the formation energies of CoSb, Co₂P, Zr₂Co, HfCo₂, FeGe, FeSi and Cr₃Si lay about 0.1 to 0.2 eV per atom above measured ones, but those of Pt's alloys with Cr or Fe (CrPt₃, FePt, FePt₃ and Fe₃Pt) lay about as far below. Spin–orbit coupling, left out unless a result names it, is strong in At. In our r²SCAN tests it raised four astatides' formation energies by 0.2 eV per At atom, lowered KAtF₄'s by as much, and narrowed the astatides' gaps by up to 0.9 eV.", "Only some starts reach its moments, and DFT often gives such a metal moments that the real one lacks, so this one's may not be real.", "Any gap is under 0.05 eV, as the valence and conduction bands touch or nearly do.", "With spin–orbit coupling any gap is at most 0.02 eV."]}, "run_times": {"relaxation_and_ground_state": ["Our DFT code, r²SCAN+rVV10 single point, 2 runs (10 atoms, spin-polarised): 3.4 min (24 k-points) and 6.5 min (36 k-points) on 4 vCPUs (Intel Xeon).", "Our DFT code, r²SCAN+rVV10 single point, 16 runs: from 8 s (10 atoms, 160 k-points, light settings) to 23 min (20 atoms, 144 k-points, spin-polarised) on 16 vCPUs, summing to 54 min.", "Our DFT code, r²SCAN+rVV10 relaxation, 9 runs: from 94 s (10 atoms, 135 k-points, 4 steps) to 50 min (20 atoms, 60 k-points, spin-polarised, 9 steps) on 16 vCPUs, summing to 89 min.", "Our DFT code, r²SCAN+rVV10 single point with band energies, 3 runs (20 atoms, 144 k-points, spin-polarised): from 8.7 min (bands at 30 k-points) to 23 min (bands at 204 k-points) on 16 vCPUs, summing to 48 min.", "Our DFT code, r²SCAN+rVV10 single point with density of states (20 atoms, 36 k-points, 288-point k-mesh for the density of states, spin-polarised): 9.3 min on 16 vCPUs (Intel Xeon).", "Our DFT code, r²SCAN+rVV10+SOC single point with density of states (20 atoms, 36 k-points, 288-point k-mesh for the density of states): 78 min on 16 vCPUs (Intel Xeon).", "Our DFT code, r²SCAN+rVV10+SOC single point with band energies (20 atoms, 36 k-points, bands at 15 k-points): 37 min on 16 vCPUs (Intel Xeon).", "Together these used 85 vCPU-hours."]}}